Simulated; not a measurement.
{"formula": "MnRuAs", "space_group": "Pnma", "property": "altermagnetism and spin splitting", "method": {"name": "r²SCAN", "program": "dft", "known_error": "Its classing of a given order agreed with a second analysis for all 137 antiferromagnets in our tests, so it is as sure as the calculated order and structure."}, "notes": ["The remaining notes are on the crystal's structure and ground state.", "r²SCAN can give a metal moments that are too large, or that the real one lacks, and can choose the wrong order.", "r²SCAN's large moments on Mn made several metals' volumes over 5% too large in our tests."], "caution": "The crystal's structure or ground state is in some doubt; see the notes after the results.", "values": {"is_altermagnet": false, "largest_spin_moment_within_a_sphere_μB": 3.96, "best_other_order_less_best_altermagnet_meV_per_magnetic_atom": -62}, "structure": {"cell": {"a": 6.368, "b": 3.899, "c": 7.251}, "sites": [["Mn", "4c", 0.0241, 0.25, 0.1736], ["Ru", "4c", 0.1556, 0.25, 0.5595], ["As", "4c", 0.277, 0.25, 0.8718]], "relaxed_in": "r²SCAN", "starting_structure": "a calculated one from the Open Quantum Materials Database"}, "ground_state": {"method": "r²SCAN", "program": "dft", "energy_above_hull_meV_per_atom": 23, "magnetic_order": "antiferromagnetic"}, "notes_on_the_results": {"notes": ["In the calculated order, spins are opposed in all of the Mn–Mn pairs at 3.20 Å and in half at 3.37 Å. The real crystal's pattern can be another.", "It isn't an altermagnet, since a translation takes one spin's atoms to the other's, which makes the two spins' bands the same at every k-point. Of the orders that were searched, the best altermagnet lies 62 meV per Mn higher. That compares the best order of each sort on the structure and k-points of the search's rougher runs, and so leaves out what each gains by relaxing.", "The remaining notes are on the crystal's structure and ground state.", "The crystal lies 23 meV per atom above another structure of this formula, a measured one (COD 1008987) in space group P-62m.", "The ground state's bands, in r²SCAN, touch or overlap only slightly, and that functional can close a real gap."]}}